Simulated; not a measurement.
{"formula": "HfCoSi", "space_group": "Cmcm", "property": "relaxed structure and formation energy", "method": {"name": "r²SCAN", "program": "dft", "known_error": "On alloys and other crystals with few anions or none in our tests, it missed measured formation enthalpies by 0.05 eV per atom and volumes by 1.5% on average. Its competing phases and elements may have used any of our builds. Put on one zero, their energies agreed within 0.13 meV per atom in nine of ten, but about one magnetic run in fifty ended in another state."}, "notes": ["A learned potential took the relaxation's first steps, and DFT finished it. No distortion of lower symmetry was looked for, except any that an order of spins or orbitals brings, so the crystal may be unstable against one.", "The values with spin–orbit coupling rest on a further run, with no atom moved. All the others leave it out.", "The hull is built from a list of measured and predicted phases of these elements, in the same method. Most of those were relaxed by a learned potential and then loosely by DFT, which in a few left the potential's cell as it was.", "In our tests the cohesive energies of 22 transition metals missed by 0.4 eV per atom on average, and a compound carries its elements' errors in proportion.", "The states at the Fermi level are averaged over about 0.1 eV.", "The formation energy is relative to hcp Hf, ferromagnetic fcc Co (lower in r²SCAN than its usual form) and diamond Si.", "r²SCAN puts the magnetic metals Cr, Fe and Co too low in energy beside many of their compounds, so one that has been made can seem unstable, most of all where that element is among its competing phases. In our tests, the formation energies of CoSb, Co₂P, Zr₂Co, HfCo₂, FeGe, FeSi and Cr₃Si lay about 0.1 to 0.2 eV per atom above measured ones, but those of Pt's alloys with Cr or Fe (CrPt₃, FePt, FePt₃ and Fe₃Pt) lay about as far below."], "values": {"formation_energy_eV_per_atom": -0.757, "energy_above_hull_meV_per_atom": 46, "cohesive_energy_eV_per_atom": 6.01, "band_gap_eV": 0.0, "states_at_fermi_level_per_eV_per_atom": 0.38, "unenhanced_sommerfeld_coefficient_mJ_per_K2_per_mol_of_atoms": 0.88, "density_g_per_cm3": 10.34, "volume_Å3_per_atom": 14.22, "magnetic_order": "none", "formation_energy_with_spin_orbit_eV_per_atom": -0.759, "band_gap_with_spin_orbit_eV": 0.0, "states_at_fermi_level_with_spin_orbit_per_eV_per_atom": 0.38, "dimensions_of_bonding": 3, "is_polar": false, "nearest_neighbours_Å": {"Co–Si": 2.31, "Hf–Si": 2.69}, "neighbours": {"Hf": "5 Si (2 at 2.69, 1 at 2.73 and 2 at 2.78 Å), 6 Co (4 at 2.89 and 2 at 3.13 Å) and 6 Hf (4 at 3.23 and 2 at 3.50 Å)", "Co": "4 Si at 2.31 Å, 2 Co at 2.55 Å and 6 Hf (4 at 2.89 and 2 at 3.13 Å)", "Si": "4 Co at 2.31 Å and 5 Hf (2 at 2.69, 1 at 2.73 and 2 at 2.78 Å)"}, "shortest_distances_of_other_pairs_Å": {"Si–Si": 3.02}, "lowest_mixture_of_other_formulas": [{"formula": "Hf3Co2Si3", "space_group": "Cmcm", "share_of_atoms": 0.721, "formation_energy_eV_per_atom": -0.816, "structure_is_from": "the Materials Project"}, {"formula": "Hf6Co16Si7", "space_group": "Fm-3m", "share_of_atoms": 0.261, "formation_energy_eV_per_atom": -0.605, "structure_is_from": "the Materials Project"}, {"formula": "HfCo", "space_group": "Pm-3m", "share_of_atoms": 0.018, "formation_energy_eV_per_atom": -0.412, "structure_is_from": "the Materials Project"}], "energy_above_that_mixture_meV_per_atom": -3}, "structure": {"cell": {"a": 3.501, "b": 9.55, "c": 5.103}, "sites": [["Hf", "4c", 0, 0.299, 0.25], ["Co", "4a", 0, 0, 0], ["Si", "4c", 0, 0.5848, 0.25]], "relaxed_in": "r²SCAN", "before_relaxation": {"source": "a calculated one from the Alexandria database", "space_group": "Cmcm", "cell": {"a": 3.528, "b": 9.591, "c": 5.141}, "sites": [["Hf", "4c", 0, 0.2991, 0.25], ["Co", "4a", 0, 0, 0], ["Si", "4c", 0, 0.5856, 0.25]]}}, "notes_on_the_results": {"notes": ["The crystal lies 46 meV per atom above another structure of this formula, one from the Materials Project in space group Pnma. That structure has a formation energy of −0.804 eV per atom and 14.3 Å³ per atom, and is listed with 12 atoms in its primitive cell. On its own mesh of k-points, that structure's gap is zero in r²SCAN. The Materials Project or the COD lists a sample in that space group.", "No lower state came from starting with parallel or opposed spins."]}, "run_times": {"relaxation_and_ground_state": ["The learned potential PET-OMat, first guess at the structure, which DFT may not use (6 atoms): 7 s on 4 vCPUs (AMD EPYC).", "r²SCAN single point, 10 runs: from 8 s (6 atoms, 384 k-points, light settings) to 59 s (12 atoms, 192 k-points, spin-polarised, light settings) on 4 vCPUs (Intel Xeon), summing to 4.5 min.", "r²SCAN single point (12 atoms, 192 k-points, spin-polarised, light settings): 17 s on 16 vCPUs (Intel Xeon).", "r²SCAN relaxation (6 atoms, 480 k-points, 5 steps): 26 s on 4 vCPUs (Intel Xeon).", "r²SCAN single point with band energies (6 atoms, 480 k-points, bands at 418 k-points): 12 s on 16 vCPUs (Intel Xeon).", "r²SCAN single point with density of states (6 atoms, 300 k-points, 2,400-point k-mesh for the density of states): 17 s on 4 vCPUs (Intel Xeon).", "r²SCAN+SOC single point with density of states (6 atoms, 300 k-points, 2,400-point k-mesh for the density of states): 18 s on 16 vCPUs (AMD EPYC).", "Together these used 34 vCPU-minutes."]}}